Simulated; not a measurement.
{"formula": "CaIrP", "space_group": "Pmc2_1", "property": "relaxed structure and formation energy", "method": {"name": "r²SCAN", "program": "dft", "known_error": "On compounds other than oxides and halides in our tests, it missed measured formation enthalpies by 0.06 eV per atom and volumes by 1.6% on average. Its competing phases and elements may have used any of our builds. Put on one zero, their energies agreed within 0.13 meV per atom in nine of ten, but about one magnetic run in fifty ended in another state."}, "notes": ["A learned potential took the relaxation's first steps, and DFT finished it. No distortion of lower symmetry was looked for, except any that an order of spins or orbitals brings, so the crystal may be unstable against one.", "The values with spin–orbit coupling rest on a further run, with no atom moved. All the others leave it out.", "The hull is built from a list of measured and predicted phases of these elements, in the same method. Most of those were relaxed by a learned potential and then loosely by DFT, which in a few left the potential's cell as it was.", "In our tests the cohesive energies of 22 transition metals missed by 0.4 eV per atom on average, and a compound carries its elements' errors in proportion.", "The states at the Fermi level are averaged over about 0.1 eV.", "A label such as Ca1 counts that element's sites, in the structure's order.", "The formation energy is relative to fcc Ca, fcc Ir and black P (measured enthalpies usually start from red P or else from white P, which lies higher)."], "values": {"formation_energy_eV_per_atom": -1.072, "energy_above_hull_meV_per_atom": 60, "cohesive_energy_eV_per_atom": 5.27, "band_gap_eV": 0.0, "states_at_fermi_level_per_eV_per_atom": 0.51, "unenhanced_sommerfeld_coefficient_mJ_per_K2_per_mol_of_atoms": 1.19, "density_g_per_cm3": 7.52, "volume_Å3_per_atom": 19.38, "magnetic_order": "none", "formation_energy_with_spin_orbit_eV_per_atom": -1.062, "band_gap_with_spin_orbit_eV": 0.0, "states_at_fermi_level_with_spin_orbit_per_eV_per_atom": 0.52, "dimensions_of_bonding": 3, "is_polar": true, "nearest_neighbours_Å": {"Ir–P": 2.22, "Ca–P": 3.01, "Ca–Ir": 3.02}, "neighbours": {"Ca1": "6 Ir (2 at 3.02, 2 at 3.04 and 2 at 3.22 Å), 4 P (2 at 3.02 and 2 at 3.08 Å) and 4 Ca (2 at 3.60, 1 at 3.69 and 1 at 3.78 Å)", "Ca2": "6 P (2 at 3.01, 2 at 3.04 and 2 at 3.10 Å), 6 Ir (2 at 3.22, 2 at 3.25 and 2 at 3.34 Å) and 4 Ca (1 at 3.69, 1 at 3.78 and 2 at 3.88 Å) [CaP₆ trigonal prism]", "Ir1": "3 P (1 at 2.22, 1 at 2.36 and 1 at 2.40 Å), 1 Ir at 2.99 Å and 6 Ca (2 at 3.04 and 4 at 3.22 Å)", "Ir2": "3 P (1 at 2.23, 1 at 2.24 and 1 at 2.38 Å), 1 Ir at 2.99 Å and 2 Ca at 3.02 Å", "P1": "3 Ir (1 at 2.36, 1 at 2.38 and 1 at 2.40 Å) and 6 Ca (2 at 3.02, 2 at 3.08 and 2 at 3.10 Å)", "P2": "3 Ir (1 at 2.22, 1 at 2.23 and 1 at 2.24 Å) and 4 Ca (2 at 3.01 and 2 at 3.04 Å)"}, "lowest_mixture_of_other_formulas": [{"formula": "Ca4Ir8P7", "space_group": "P2_1/m", "share_of_atoms": 0.603, "formation_energy_eV_per_atom": -1.003, "structure_is_from": "the Materials Project"}, {"formula": "Ca3P2", "space_group": "C2/m", "share_of_atoms": 0.278, "formation_energy_eV_per_atom": -1.334, "structure_is_from": "OQMD"}, {"formula": "CaIr2", "space_group": "P6_3/mmc", "share_of_atoms": 0.119, "formation_energy_eV_per_atom": -0.545, "structure_is_by_analogy": true}], "energy_above_that_mixture_meV_per_atom": -31}, "structure": {"cell": {"a": 4.406, "b": 8.091, "c": 6.523}, "sites": [["Ca", "2a", 0, 0.0944, 0], ["Ca", "2a", 0, 0.3705, 0.4496], ["Ir", "2b", 0.5, 0.1537, 0.6878], ["Ir", "2b", 0.5, 0.3396, 0.0846], ["P", "2b", 0.5, 0.1202, 0.3277], ["P", "2b", 0.5, 0.4224, 0.7576]], "relaxed_in": "r²SCAN", "before_relaxation": {"source": "a calculated one from the Alexandria database", "space_group": "Pmc2_1", "cell": {"a": 4.423, "b": 8.153, "c": 6.562}, "sites": [["Ca", "2a", 0, 0.093, 0], ["Ca", "2a", 0, 0.3705, 0.448], ["Ir", "2b", 0.5, 0.1534, 0.6876], ["Ir", "2b", 0.5, 0.3381, 0.0829], ["P", "2b", 0.5, 0.12, 0.3268], ["P", "2b", 0.5, 0.4234, 0.7558]]}}, "notes_on_the_results": {"notes": ["Through its 4 P, Ca1 shares edges with 6 Ca and 2 Ir, and corners with 8 Ca (Ca–P–Ca 137 to 143°) and 8 Ir. Through its 6 P, Ca2 shares faces with 2 Ca, edges with 4 Ca and 6 Ir, and corners with 8 Ca (Ca–P–Ca 137 to 152°) and 6 Ir. Through its 3 P, Ir1 shares edges with 4 Ca, and corners with 8 Ca and 6 Ir (Ir–P–Ir 84 to 138°). Through its 3 P, Ir2 shares edges with 4 Ca, and corners with 6 Ca and 6 Ir (Ir–P–Ir 84 to 138°).", "The crystal lies 60 meV per atom above another structure of this formula, one built by analogy with a form of SrIrP, in space group P2_13. That structure has a formation energy of −1.132 eV per atom and 19.7 Å³ per atom, and is listed with 12 atoms in its primitive cell. On its own mesh of k-points, that structure's gap is zero in r²SCAN.", "No lower state came from starting with parallel or opposed spins."]}, "run_times": {"relaxation_and_ground_state": ["The learned potential PET-MAD, first guess at the structure, which DFT may not use (12 atoms): 14 s on 4 vCPUs (AMD EPYC).", "r²SCAN single point, 7 runs (12 atoms): from 22 s (144 k-points, light settings) to 73 s (360 k-points) on 4 vCPUs (Intel Xeon), summing to 5.5 min.", "r²SCAN single point, 4 runs (spin-polarised, light settings): from 15 s (12 atoms, 144 k-points) to 28 s (24 atoms, 72 k-points) on 16 vCPUs, summing to 83 s.", "r²SCAN relaxation, 2 runs (12 atoms): 27 s (168 k-points, 8 steps) and 56 s (360 k-points, 5 steps) on 16 vCPUs (Intel Xeon).", "r²SCAN single point with band energies (12 atoms, 200 k-points, bands at 198 k-points): 10 s on 16 vCPUs (AMD EPYC).", "r²SCAN single point with density of states (12 atoms, 108 k-points, 864-point k-mesh for the density of states): 24 s on 16 vCPUs (Intel Xeon).", "r²SCAN+SOC single point with density of states (12 atoms, 108 k-points, 864-point k-mesh for the density of states): 1.9 min on 16 vCPUs (Intel Xeon).", "Together these used 1.8 vCPU-hours."]}}